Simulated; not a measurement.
{"formula": "SrCN2", "space_group": "R-3m", "property": "point defect", "of": {"defect": "Sr vacancy"}, "method": {"name": "HSE06 supercell at one k-point, with the atoms held where r²SCAN left them after a search in PBEsol, and corrected for its size", "program": "VASP 6.6.1, with our DFT code for the band gap and the permittivities, and pydefect 0.10.1 for the correction", "known_error": "This sort of defect wasn't checked systematically, but donors' levels deeper than 0.1 eV were 0.3 eV from measured ones on average, and anion vacancies' 0.5 eV; it binds localised holes less deeply than our study in r²SCAN, by up to 2 eV in the widest gaps."}, "notes": ["Charges from +4 to −2 were calculated, in a supercell of 48 atoms whose images lie 9.7 Å apart. There, at one mean-value k-point, away from Γ, VASP relaxed 30 defect structures with PBEsol, and then, with r²SCAN, the best at each charge that the defect held. A relaxation stops, often at its first step in the second functional, once it is predicted to gain under 4 meV more in the first or 8 meV in the second, and that gain is counted. One that runs out of steps may have up to 50 meV left. The size correction (after Kumagai and Oba) uses a static permittivity of 6.2 to 9.5 by axis.", "Only the nearest neighbours are listed, so longer bonds may be left out.", "The remaining notes are on the crystal's structure and ground state.", "The gap in r²SCAN is typically 20 to 30% too narrow, by our tests."], "caution": "Some of these results are doubtful; see the notes after them.", "structure": {"cell": {"a": 3.973, "c": 15.095}, "sites": [["Sr", "3a", 0, 0, 0], ["C", "3b", 0, 0, 0.5], ["N", "6c", 0, 0, 0.4185]], "relaxed_in": "r²SCAN", "starting_structure": "a measured one from the Crystallography Open Database"}, "values": {"host_band_gap_eV": 4.38, "stable_charges": [0, -2], "further_charges_may_be_stable": true, "transition_levels": [{"charges": "0/-2", "above_valence_band_eV": 1.35, "below_conduction_band_eV": 3.03}]}, "ground_state": {"method": "r²SCAN", "program": "our DFT code", "energy_above_hull_meV_per_atom": 0, "magnetic_order": "none"}, "notes_on_the_results": {"notes": ["VASP then ran HSE06 on three of the defect's structures and on the perfect cell, with the atoms held. Those are the states that were stable in r²SCAN or might become so, and the hybrid hasn't tested any other charge. The valence-band top is the perfect cell's highest level, moved by r²SCAN's step from its k-point to the true top, and the gap of 4.4 eV is HSE06's by our DFT code.", "As the Fermi level rises through the gap, the defect's charge goes from 0 to −2. (0/−2) lies 1.35 eV above the valence-band top and 3.03 eV below the conduction-band bottom. It takes more than one electron at once (negative U), and there the charge −1 lies 0.37 eV higher. No positive state was found to be stable in the gap.", "Counting from the valence-band top, the study from r²SCAN's energies, in the same gap, has (0/−1) unsettled at 0.72 eV; (−1/−2) at 1.83 eV. That study's energy at a charge of −1 isn't plain r²SCAN's, whose self-interaction tends to spread a carrier. The trapped hole's energy is taken from its orbital, as calculated in the same structure without that carrier.", "At a charge of −2, its 6 nearest N (at first 2.63 Å away) move about 0.45 Å outwards. At a charge of 0, one N atom nearby moves 1.8 Å towards the site, and then has 1 N at 1.11 Å, while one other N atom moves 1.8 Å towards the site.", "At a charge of 0, HSE06 leaves a force of 1.1 eV/Å, net of any in the perfect cell, on an atom, so that state might gain up to some tenths of an eV by relaxing. With self-interaction taken out, the study in r²SCAN traps a hole 1.83 eV from the valence-band top, at a charge of −1. Methods can differ by half an eV or more on such a carrier, even on one structure.", "At a charge of 0 or above, the vacancy's holes can bond the anions around it in many ways. So further starting structures brought those anions together, or moved one towards the empty site. The most promising new structures, if any, were also relaxed in r²SCAN, and count where it finds them clearly lower. A still lower one isn't ruled out. At a charge of +1, r²SCAN's own state would be stable. It is left out, since this method can't put a further hole's energy on the same footing as the trapped first one's, so the defect may well turn positive.", "HSE06 often makes so wide a gap too narrow, by a few tenths of an eV or, in the widest, by over 2 eV, so levels may lie further from one edge or both than is given, and one just inside the true gap may be missed.", "Another form of this crystal is 1 meV per atom lower, so this one may be unstable to a distortion that this supercell can't hold."]}, "run_times": {"this_property": ["Our DFT code, r²SCAN single point (4 atoms, 196 k-points): 4 s on 4 vCPUs (AMD EPYC).", "Our DFT code, HSE06 single point with band energies (4 atoms, 108 k-points, bands at 2 k-points): 7 s on 16 vCPUs (AMD EPYC).", "Our DFT code, r²SCAN single point with band energies (4 atoms, 320 k-points, bands at 4 k-points): 6 s on 4 vCPUs (AMD EPYC).", "Our DFT code, r²SCAN DFPT Γ-point phonons, permittivity and Born charges with their ground state (4 atoms, 196 k-points, further k-points of its own for the field's response): 16 s on 4 vCPUs (AMD EPYC).", "pydefect, finite-size charge corrections, 40 runs: 1 to 4 s each on 4 vCPUs, summing to 1.8 min.", "Its runs, timed or not, include those on the perfect crystal, and the semilocal search for the defect's structures."]}}